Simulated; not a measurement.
{"formula": "Ti3WCo2", "space_group": "P4/mmm", "property": "orbital make-up of the electronic states", "method": {"name": "r²SCAN, with Löwdin's projections of the states", "program": "our DFT code", "known_error": "In our tests on 61 crystals, our DFT code and VASP agreed within 0.05 eV on a centre and 1 point on a share nine times in ten, but another choice of orbitals often changes a share by 10 to 60% of itself, and typically moves a centre by 0.1 eV, or by 0.3 for an early metal's d and 0.7 for a metal's p."}, "notes": ["Our DFT code projects the states on free atoms' orbitals, made orthogonal by Löwdin's method, and our own script averages over energy, so counts and shares are approximate.", "A shell's centre is the mean energy of the middle 80% of its filled states, over all its element's atoms, and its marks are the means around their 10% and 90% points. Its count includes its share of the bonds, so a formally empty shell has one too.", "Energies are from the Fermi level, and states are counted down to −12 eV, or −17 for Ti 3d and W 5d. A shell may have gaps between its marks, so its centre is a mean and needn't be a level. Weight in a distant band can pull a mark far out, and the centre too.", "Densities of states are of both spins, and are converged to about 5%, except beside narrow peaks and in dips. Those at the Fermi level are averaged over about 0.1 eV, so beside a steep edge they take in its tail.", "The rest of the states lies in shells that aren't named, such as most elements' outer s, or in no orbital, as between the atoms. Most metals' empty p shells aren't projected on, so their neighbours' counts and shares take in part of that weight.", "These states are calculated without spin–orbit coupling, which would split W 5d.", "The remaining notes are on the crystal's structure and ground state.", "r²SCAN puts the magnetic metals Cr, Fe and Co too low in energy beside many of their compounds, so one that has been made can seem unstable, most of all where that element is among its competing phases.", "r²SCAN can give a metal moments that are too large, or that the real one lacks, and can choose the wrong order."], "caution": "The crystal's structure or ground state is in some doubt; see the notes after the results.", "structure": {"cell": {"a": 3.045, "c": 9.224}, "sites": [["Ti", "1a", 0, 0, 0], ["Ti", "2g", 0, 0, 0.3232], ["W", "1d", 0.5, 0.5, 0.5], ["Co", "2h", 0.5, 0.5, 0.1573]], "relaxed_in": "r²SCAN", "starting_structure": "a calculated one from the Alexandria database"}, "values": {"filled_shells": {"Ti 3d": {"electrons_per_atom": 2.9, "centre_eV": -2.01, "lower_mark_eV": -3.9, "upper_mark_eV": -0.4}, "W 5d": {"electrons_per_atom": 5.2, "centre_eV": -2.01, "lower_mark_eV": -3.8, "upper_mark_eV": -0.5}, "Co 3d": {"electrons_per_atom": 7.8, "centre_eV": -2.42, "lower_mark_eV": -3.7, "upper_mark_eV": -1.2}}, "states_at_the_fermi_level_per_eV_per_atom": 0.71, "mean_states_per_eV_per_atom_in_ranges_from_the_fermi_level": {"−1.5 to 0 eV": 1.02, "−0.3 to 0 eV": 0.78, "0 to 0.3 eV": 0.7, "0 to 1.5 eV": 1.0}, "shares_at_the_fermi_level_percent": {"Ti 3d": 47, "W 5d": 21, "Co 3d": 14, "the rest": 18}, "states_at_the_fermi_level_per_eV_per_atom_of_its_element": {"Ti 3d": 0.67, "W 5d": 0.9, "Co 3d": 0.29}}, "ground_state": {"method": "r²SCAN", "program": "our DFT code", "energy_above_hull_meV_per_atom": 63, "magnetic_order": "ferromagnetic", "kind_of_order_is_decided_in_this_method": false}, "notes_on_the_results": {"notes": ["Within 1.5 eV of the Fermi level the density of states, per eV and atom and averaged over about 0.1 eV, is highest (1.67) at +1.35 eV. Within 1.5 eV of the Fermi level it is lowest (0.67) at +0.45 eV.", "The remaining notes are on the crystal's structure and ground state.", "The magnetic order is undecided, since the lowest states are too close to rank with confidence."]}, "run_times": {"this_property": ["Our DFT code, r²SCAN single point with density of states (6 atoms, 576 k-points, 3,388-point k-mesh for the density of states, spin-polarised): 27 s on 16 vCPUs (AMD EPYC)."]}}